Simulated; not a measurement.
{"formula": "Bi2CrS4", "space_group": "C2/m", "property": "Bader charges", "method": {"name": "r²SCAN, with Bader's analysis of the density", "program": "our DFT code", "known_error": "In our tests on over 100 crystals, our DFT code's and VASP's mean charges of an element differed by 0.01 e in the median, and by about 0.3 e at most, in perchlorates, where our DFT code's match a calculation with all the electrons."}, "notes": ["Sites are numbered by element in the order of the structure's list, and are given only where an element's atoms differ by 0.05 e or more.", "A Bader charge is not an oxidation state: in a salt it's usually smaller, and in an alloy it also counts how the atoms share the space.", "Our own script averages the atoms' charges, and gives any maximum of the density on a bond between two like atoms of a non-metal or metalloid to those atoms.", "Electrons between the atoms, as in an electride, count as an atom's unless the density has a maximum there.", "The values leave out spin–orbit coupling.", "The remaining notes are on the crystal's structure and ground state.", "r²SCAN can give a metal moments that are too large, or that the real one lacks, and can choose the wrong order."], "caution": "The crystal's structure or ground state is in some doubt; see the notes after the results.", "structure": {"cell": {"a": 12.536, "b": 3.94, "c": 14.708, "beta": 115.11}, "sites": [["Bi", "4i", 0.2174, 0, 0.3697], ["Bi", "4i", 0.3484, 0, 0.1384], ["Cr", "2a", 0, 0, 0], ["Cr", "2c", 0, 0, 0.5], ["S", "4i", 0.0097, 0, 0.1672], ["S", "4i", 0.159, 0, 0.6708], ["S", "4i", 0.3459, 0, 0.959], ["S", "4i", 0.3983, 0, 0.5506]], "relaxed_in": "r²SCAN", "starting_structure": "a calculated one from the Open Quantum Materials Database"}, "values": {"mean_charges_e": {"Bi": 1.33, "Cr": 1.26, "S": -0.98}, "charges_of_unlike_sites_e": {"S1": -0.95, "S2": -0.96, "S3": -0.99, "S4": -1.02}, "mean_basin_volumes_Å3": {"Bi": 23.0, "Cr": 11.6, "S": 26.7}}, "ground_state": {"method": "r²SCAN", "program": "our DFT code", "energy_above_hull_meV_per_atom": 84, "magnetic_order": "ferromagnetic", "kind_of_order_is_decided_in_this_method": false}, "notes_on_the_results": {"notes": ["The remaining notes are on the crystal's structure and ground state.", "The magnetic order is undecided, since the lowest states are too close to rank with confidence.", "The ground state's bands, in r²SCAN, touch or overlap only slightly, and that functional can close a real gap.", "Spin–orbit coupling takes the ground state's density of states at the Fermi level from 0.08 to 0.18 per eV per atom."]}, "run_times": {"this_property": ["Our DFT code, r²SCAN single point with Bader charges (14 atoms, 320 k-points, spin-polarised): 52 s on 16 vCPUs (AMD EPYC)."]}}